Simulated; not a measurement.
{"property": "formation energy and charge levels of a defect in a 2D semiconductor or insulator", "host": "monolayer WSe₂ (2H)", "formula": "WSe2", "defect": "Zr on a site of W", "symbol": "Zr_W", "series": ["Atoms on a site of W, in monolayer WSe₂, with what is put in changing", "Monolayers with Zr on the site of a cation, with the host changing", "Zr_W in monolayer WSe₂, with the biaxial strain changing"], "method": "Plane-wave PAW DFT in our DFT code, on a free-standing monolayer that repeats only in its plane, with no symmetry and no vibrations. r²SCAN+rVV10 made 60 rough relaxations in a cell of 48 sites at one k-point, from different sites, remade bonds, random moves and net spins, and from the lowest neutral shapes among 120 relaxations in the learned potential PET-MAD and in another. r²SCAN+rVV10 relaxed the lowest few at each charge in the main cell of 108 sites at Γ, and HSE06, which has no dispersion here, relaxed the lowest few of those, and each charge's shape at the next. r²SCAN+rVV10 also tried HSE06's lowest. rev-vdW-DF2 relaxed only r²SCAN+rVV10's lowest, or failing that HSE06's. Each of these three functionals has its own lattice, which is held. Forces were brought under 0.025 eV/Å. The charges from −2 to +2 were tried. The screened hybrid is a single point on HSE06's structure. It is r²SCAN with a share of exact exchange that follows the sheet's calculated screening, from 6% at short range to 100% at long range. Spin–orbit coupling is only in the values that name it, which are single points with any moment along the normal. Each listed charge's lowest state in the main cell was tested by our DFT code's search for lower electronic states. A charged cell is corrected to a lone defect by our own form of the dielectric-slab correction (after Komsa and others, Phys. Rev. X 4, 031044), with r²SCAN+rVV10's static polarisabilities and the far atoms' potentials.", "lab_check_and_known_error": "This kind missed its lab check for levels, sites and ionisation energies, and passed it for the type of doping. The levels were measured by tunnelling in Mo and W dichalcogenides on substrates, while these sheets are free, and are themselves uncertain by 0.1 to 0.35 eV. With spin–orbit shifts added, HSE06's one-electron levels missed 21 measured depths by 0.30 eV on average (14% of the gap, against a mark of 10%), mostly by being shallower, and ordered 87% of clearly different pairs rightly. Its charge transition levels missed 12 by 0.29 eV (15%), the screened hybrid's by 0.27 (14%), and both ordered only 55% rightly. HSE06 had the measured type of doping in 24 of 26 cases, and the site, shape or spin in 10 of 14, some of them measured on thicker crystals, and two hosts' ionisation energies missed by 3% on average. Before doubtful measurements were set aside those were 25 of 29, 10 of 15 and, for three hosts, 6%. No formation energy was checked against a measurement. In r²SCAN+rVV10, and mostly in Mo and W dichalcogenides, a cell about twice as large moved formation energies and levels by 0.02 eV on average (under 1% of the mean energy or gap), though a shallow carrier's can move by 0.2. In that functional VASP repeated 49 formation energies to 0.02 eV on average (0.7% of their mean size), and 99 levels to under 0.01 eV (0.3% of the gap). In 59 cases from across this kind, a search with three times the starts found an HSE06 state that was over 0.1 eV lower (4% of a typical gap) at 10 of 195 charges, by up to 0.85 eV, though at none in a Mo or W dichalcogenide.", "definitions": "A defect counts as named while its guests stay near their sites and no other atom leaves its own by most of a bond. Other defects of the same atoms, such as swaps, weren't searched in full. Charge transition levels are thermodynamic, between the lowest shapes and spins found at each charge, and include the weakly screened energy of charging a sheet in vacuum. Of the band gaps, only the screened hybrid's and G₀W₀'s have that energy too, so a level just beyond another method's edge (a negative depth) can be inside a free sheet's gap. The screened hybrid's depths can be a few tenths of an eV too large, as its gap is mostly wider than G₀W₀'s and lacks spin–orbit coupling. A substrate or a dielectric would narrow the gap, and make donors and acceptors shallower. A carrier spreads over the cell if its mean weight on the outer half of the atoms is over 60% of that on all. A charge that is only such a carrier isn't counted, and a method that doesn't hold a charge has no value for its levels. A defect that is positive at mid-gap acts as a donor, and one that is negative as an acceptor, while a neutral one may still be a deep trap. There two charges are given where a level lies within 0.1 eV, and a neutral defect's spread carrier counts as given up. The screening length is 2π times the in-plane polarisability. One-electron levels are Kohn–Sham eigenvalues above that method's valence band, aligned by the far atoms with no charge correction. They're among the ten bands on either side of the last filled one, less those that spread over the cell. Without spin or spin–orbit coupling each holds two electrons. HSE06's solid reservoirs have r²SCAN+rVV10's cells, which are scaled to its own minimum unless they hold layers, chains or molecules. In a limit that is rich in one of the host's elements, the monolayer sets the other's, and no further compound is considered. A method in which the monolayer is unstable against its elements has no such limits. Heights count from the bent sheet, and nearest atoms are in Å from the defect's middle, with z along the normal. Moments are Hirshfeld's. A small v is a vacancy.", "notes": ["Zr_W(+1) has another spin within 0.05 eV in HSE06, so its spin is undecided.", "Zr_W(0) has another spin within 0.05 eV in HSE06, so its spin is undecided.", "Zr_W(0) ended with other moments in r²SCAN+rVV10 with spin–orbit coupling than it started with.", "At the charge +2, HSE06 didn't hold a further hole at the defect."], "host_values": {"lattice_constants_Å": {"HSE06": [3.287], "r²SCAN+rVV10": [3.299], "rev-vdW-DF2": [3.304]}, "bonds_in_HSE06_Å": {"W–Se": [2.52]}, "band_gap_eV": {"HSE06": 2.08, "screened hybrid": 2.58, "r²SCAN+rVV10": 1.7, "rev-vdW-DF2": 1.6, "r²SCAN+rVV10 with spin–orbit coupling": 1.41, "G₀W₀ from r²SCAN, on HSE06's structure": 2.35}, "valence_band_from_the_vacuum_eV": {"HSE06": -5.47, "screened hybrid": -5.77, "r²SCAN+rVV10": -5.34, "rev-vdW-DF2": -5.31, "r²SCAN+rVV10 with spin–orbit coupling": -5.09}, "static_screening_length_in_r²SCAN+rVV10_Å": 44.1, "formation_energy_eV_per_formula_unit": {"HSE06": -1.94, "r²SCAN+rVV10": -1.62, "rev-vdW-DF2": -1.48}}, "formation_energy_when_neutral_eV": {"from hcp Zr and bcc W": {"HSE06": -0.98, "r²SCAN+rVV10": -1.19, "rev-vdW-DF2": -0.92}, "on the two limits": "They are lower bounds, since a guest's own compounds with the host's elements may form first, which can raise them by several eV.", "W-rich, with Zr from hcp Zr": {"HSE06": -0.98, "r²SCAN+rVV10": -1.19, "rev-vdW-DF2": -0.92}, "Se-rich, with Zr from hcp Zr": {"HSE06": -2.92, "r²SCAN+rVV10": -2.81, "rev-vdW-DF2": -2.4}}, "charge_with_the_Fermi_level_at_mid_gap": {"HSE06": "-1", "screened hybrid": "-1", "r²SCAN+rVV10": "-1", "rev-vdW-DF2": "-1"}, "charges_stable_within_the_gap": {"HSE06": [0, -1, -2], "screened hybrid": [1, 0, -1, -2]}, "charge_transition_levels": [{"transition": "(+1/0)", "from_the_vacuum_eV": {"HSE06": -5.58, "screened hybrid": -5.58, "r²SCAN+rVV10": -5.53, "rev-vdW-DF2": -5.54}, "above_the_valence_band_eV": {"HSE06": -0.1, "screened hybrid": 0.19, "r²SCAN+rVV10": -0.19, "rev-vdW-DF2": -0.23}, "below_the_conduction_band_eV": {"HSE06": 2.18, "screened hybrid": 2.39, "r²SCAN+rVV10": 1.89, "rev-vdW-DF2": 1.83}}, {"transition": "(0/-1)", "from_the_vacuum_eV": {"HSE06": -4.78, "screened hybrid": -4.78, "r²SCAN+rVV10": -4.76, "rev-vdW-DF2": -4.8, "r²SCAN+rVV10 with spin–orbit coupling": -4.65}, "above_the_valence_band_eV": {"HSE06": 0.7, "screened hybrid": 0.98, "r²SCAN+rVV10": 0.58, "rev-vdW-DF2": 0.52, "r²SCAN+rVV10 with spin–orbit coupling": 0.44}, "below_the_conduction_band_eV": {"HSE06": 1.38, "screened hybrid": 1.59, "r²SCAN+rVV10": 1.12, "rev-vdW-DF2": 1.08, "r²SCAN+rVV10 with spin–orbit coupling": 0.97}}, {"transition": "(-1/-2)", "from_the_vacuum_eV": {"HSE06": -3.92, "screened hybrid": -3.93, "r²SCAN+rVV10": -3.92, "rev-vdW-DF2": -3.97, "r²SCAN+rVV10 with spin–orbit coupling": -3.86}, "above_the_valence_band_eV": {"HSE06": 1.55, "screened hybrid": 1.84, "r²SCAN+rVV10": 1.42, "rev-vdW-DF2": 1.34, "r²SCAN+rVV10 with spin–orbit coupling": 1.23}, "below_the_conduction_band_eV": {"HSE06": 0.52, "screened hybrid": 0.74, "r²SCAN+rVV10": 0.28, "rev-vdW-DF2": 0.26, "r²SCAN+rVV10 with spin–orbit coupling": 0.18}}], "agreement_of_the_methods": "HSE06, r²SCAN+rVV10 and rev-vdW-DF2 agree on the sign of the formation energy from the elements, and span 0.27 eV, or 23% of the largest. HSE06, screened hybrid, r²SCAN+rVV10 and rev-vdW-DF2 agree on its charge at mid-gap. From the vacuum, the 4 functionals' (+1/0) levels span 0.05 eV, or 2% of HSE06's gap. From the vacuum, the 4 functionals' (0/-1) levels span 0.04 eV, or 2% of HSE06's gap. From the vacuum, the 4 functionals' (-1/-2) levels span 0.05 eV, or 2% of HSE06's gap.", "states": [{"charge": 1, "method": "HSE06", "net_spin_μB": 3, "structure": "One Zr lies on a site of W, with 6 Se at 2.64 Å and 6 W at 3.39 Å.", "largest_moments_μB": ["Zr 0.34", "W 0.29", "W 0.29", "W 0.29", "W 0.29", "W 0.29", "W 0.29"], "Bader_charges_e": ["Zr +1.82"], "one_electron_levels_in_the_gap_eV": {"HSE06": ["1.77: up, empty, 74% on W, 25% on Se", "0.47 (×2): down, empty, 62% on W, 29% on Se, 8% on Zr", "0.60: down, empty, 51% on W, 35% on Se, 14% on Zr"]}, "charge_correction_eV": 0.7, "nearest_atoms": ["Zr 0.00 0.00 0.00", "Se -1.76 -1.01 1.68", "Se 0.00 2.03 1.68", "Se 1.76 -1.01 1.68", "Se 1.76 -1.02 -1.68", "Se -1.76 -1.01 -1.68", "Se 0.00 2.03 -1.68", "W 1.73 -2.91 0.00", "W 3.39 -0.04 0.00", "W 1.66 2.95 0.00", "W -3.39 -0.04 0.00", "W -1.73 -2.91 0.00", "W -1.66 2.95 0.00"], "next_states_found": [{"higher_by_eV": {"HSE06": 0.03}, "net_spin_μB": 1, "structure": "One Zr lies on a site of W, with 6 Se at 2.64 Å and 6 W at 3.39 Å."}]}, {"charge": 0, "method": "HSE06", "net_spin_μB": 2, "structure": "One Zr lies 0.05 Å sideways from a site of W, with 6 Se at 2.62 (×4) and 2.66 (×2) Å and 6 W at 3.29 (×2), 3.38 (×2) and 3.43 (×2) Å.", "largest_moments_μB": ["W 0.31", "W 0.31", "W 0.29", "W 0.29", "Zr 0.23"], "Bader_charges_e": ["Zr +1.80"], "one_electron_levels_in_the_gap_eV": {"HSE06": ["1.90: up, empty, 72% on W, 27% on Se", "0.60: down, empty, 61% on W, 31% on Se, 9% on Zr", "0.67: down, empty, 53% on W, 34% on Se, 13% on Zr"], "r²SCAN+rVV10 with spin–orbit coupling": ["0.18 (×2): empty"]}, "nearest_atoms": ["Zr 0.00 0.00 0.00", "Se 0.00 2.06 1.67", "Se 0.00 2.06 -1.67", "Se 1.75 -0.96 1.70", "Se 1.75 -0.96 -1.70", "Se -1.75 -0.96 -1.70", "Se -1.75 -0.96 1.70", "W 1.66 -2.85 0.00", "W -1.66 -2.85 0.00", "W 3.38 -0.01 0.00", "W -3.38 0.00 0.00", "W -1.66 3.00 0.00", "W 1.65 3.00 0.00"], "next_states_found": [{"higher_by_eV": {"HSE06": 0.02}, "net_spin_μB": 0, "structure": "One Zr lies 0.05 Å sideways from a site of W, with 6 Se at 2.62 (×4) and 2.65 (×2) Å and 6 W at 3.29 (×2), 3.38 (×2) and 3.43 (×2) Å. Its moments are opposed (a broken-symmetry state), so this isn't a true gap between multiplets."}]}, {"charge": -1, "method": "HSE06", "net_spin_μB": 1, "structure": "One Zr lies 0.06 Å sideways from a site of W, with 6 Se at 2.60 (×2) and 2.64 (×4) Å and 6 W at 3.28 (×2), 3.34 (×2) and 3.43 (×2) Å.", "largest_moments_μB": ["W 0.30", "W 0.30", "Zr 0.11"], "Bader_charges_e": ["Zr +1.78"], "one_electron_levels_in_the_gap_eV": {"HSE06": ["0.03: up, filled, 52% on W, 37% on Se, 11% on Zr", "0.15 (×2): up, filled, 66% on W, 29% on Se, 5% on Zr", "0.15 (×2): down, filled, 63% on W, 30% on Se, 7% on Zr", "0.80: down, empty, 56% on W, 34% on Se, 11% on Zr"], "r²SCAN+rVV10 with spin–orbit coupling": ["0.09: filled", "0.28: empty"]}, "charge_correction_eV": 0.77, "nearest_atoms": ["Zr 0.00 0.00 0.00", "Se 1.69 -0.98 1.72", "Se 1.69 -0.98 -1.72", "Se -0.05 2.04 1.69", "Se -0.05 2.04 -1.69", "Se -1.79 -0.97 1.69", "Se -1.79 -0.97 -1.69", "W 1.61 -2.86 0.00", "W 3.28 0.03 0.00", "W 1.62 2.92 0.00", "W -1.72 -2.86 0.00", "W -3.43 -0.03 0.00", "W -1.69 2.98 0.00"]}, {"charge": -2, "method": "HSE06", "net_spin_μB": 0, "structure": "One Zr lies on a site of W, with 6 Se at 2.63 Å and 6 W at 3.33 Å.", "Bader_charges_e": ["Zr +1.76"], "one_electron_levels_in_the_gap_eV": {"HSE06": ["0.29 (×3): filled, 59% on W, 33% on Se, 8% on Zr"], "r²SCAN+rVV10 with spin–orbit coupling": ["0.12 (×2): filled", "0.24 (×2): filled"]}, "charge_correction_eV": 3.04, "nearest_atoms": ["Zr 0.00 0.00 0.00", "Se 0.00 2.00 -1.71", "Se -1.73 -1.00 1.71", "Se -1.73 -1.00 -1.71", "Se 0.00 2.00 1.71", "Se 1.73 -1.00 1.71", "Se 1.73 -1.00 -1.71", "W 1.66 2.89 0.00", "W -1.66 2.89 0.00", "W 1.68 -2.88 0.00", "W -3.33 -0.01 0.00", "W -1.68 -2.88 0.00", "W 3.33 -0.01 0.00"]}], "run_times": ["r²SCAN+rVV10 single point in our DFT code (48 atoms): 18 s on 4 vCPUs (AMD EPYC).", "r²SCAN+rVV10 rough relaxations of the search, up to eight in turn, in our DFT code, 15 runs (48 atoms): 47 to 1,341 s each on 4 vCPUs (AMD EPYC, Intel Xeon).", "relaxations with a learned potential, and not DFT (48 atoms): 10 s on one shared H100.", "relaxations with the learned potential PET-MAD, and not DFT (48 atoms): 61 s on 16 vCPUs (AMD EPYC).", "r²SCAN+rVV10 single point in our DFT code, 6 runs (108 atoms): 32 to 74 s each on 16 vCPUs (AMD EPYC).", "r²SCAN+rVV10 relaxation in our DFT code, 9 runs (108 atoms): 43 to 155 s each on 16 vCPUs (AMD EPYC).", "HSE06 single point in our DFT code (108 atoms): 14 s on one H200.", "HSE06 relaxation in our DFT code, 6 runs (108 atoms): 12 to 17 s each on one H200.", "HSE06 relaxation in our DFT code, 2 runs (108 atoms): 15 to 17 s each on one H100.", "HSE06 relaxation in our DFT code (108 atoms): 1,825 s on 16 vCPUs (Intel Xeon).", "HSE06 search for a lower electronic state in our DFT code, 2 runs (108 atoms): 38 to 45 s each on one H100.", "r²SCAN+rVV10 search for a lower electronic state in our DFT code, 5 runs (108 atoms): 195 to 1,285 s each on 16 vCPUs (AMD EPYC, Intel Xeon).", "screened hybrid single point in our DFT code (108 atoms): 24 s on one H100.", "screened hybrid single point with a search for a lower electronic state in our DFT code, 4 runs (108 atoms): 41 to 96 s each on one H200.", "rev-vdW-DF2 single point in our DFT code (108 atoms): 27 s on 16 vCPUs (AMD EPYC).", "rev-vdW-DF2 relaxation with a search for a lower electronic state in our DFT code, 4 runs (108 atoms): 58 to 166 s each on 16 vCPUs (AMD EPYC).", "r²SCAN+rVV10 spin–orbit single point in our DFT code (108 atoms): 14 s on one H100.", "r²SCAN+rVV10 spin–orbit single point with a search for a lower electronic state in our DFT code, 3 runs (108 atoms): 18 to 101 s each on one H200.", "HSE06 search for a lower electronic state in our DFT code, 2 runs (108 atoms): 40 to 50 s each on one H200.", "r²SCAN+rVV10 spin–orbit single point with a search for a lower electronic state in our DFT code (108 atoms): 48 s on one H100."]}